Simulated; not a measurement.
{"formula": "Mg5Zn2", "space_group": "C2/c", "property": "surface energy and work function", "of": {"face": "(1 0 0)", "termination": "Mg, with MgZn at 1.62 Å beneath it as cut"}, "method": {"name": "r²SCAN on a slab", "program": "dft", "known_error": "In our r²SCAN tests, work functions were 0.2 eV too low on average and up to 0.7 (37 faces of 16 crystals), and five elements' mean surface energies within 21% of measurement; compounds' are untested."}, "notes": ["The surface stress is rough: in our test on one face of a metal, it went from 0.8 to 1.9 N/m with the mesh and the thickness.", "The cut breaks 34.7 Mg–Mg (3.04 to 3.51 Å) and 9.9 Mg–Zn (2.76 Å) bonds per nm², for the two new faces together.", "The slab is bare and stoichiometric. A learned potential (PET-OMat) chose its cut and starting positions, from which r²SCAN relaxed it. A reconstruction may have been missed, and no other thickness was tried."], "structure": {"cell": {"a": 14.239, "b": 5.245, "c": 7.697, "beta": 99.54}, "sites": [["Mg", "4e", 0, 0.1688, 0.25], ["Mg", "8f", 0.0988, 0.339, 0.9308], ["Mg", "8f", 0.2158, 0.1321, 0.3182], ["Zn", "8f", 0.1017, 0.1812, 0.5838]], "relaxed_in": "r²SCAN", "starting_structure": "a calculated one from the Alexandria database", "slab": {"atoms": 28, "thickness_A": 14.0, "surface_cell": {"a": 5.24, "b": 7.7, "gamma": 90.0}}}, "values": {"surface_energy_J_per_m2": 0.85, "work_function_eV": 3.32, "tensile_surface_stress_averaged_over_directions_N_per_m": 1.1, "outer_atoms_move_out_from_slab_middle_A": {"Mg": -0.06}}, "ground_state": {"method": "r²SCAN", "program": "dft", "energy_above_hull_meV_per_atom": 37, "magnetic_order": "none"}, "run_times": {"this_property": ["The learned potential PET-OMat, first guess at the structure, which DFT may not use (14 atoms): 11 s on 4 vCPUs (AMD EPYC).", "The learned potential PET-OMat, screening and relaxations of candidate slabs, 4 runs (at most 112 atoms): from 61 s (1 face) to 7.2 min (15 faces) on 16 vCPUs (AMD EPYC), summing to 11 min.", "r²SCAN relaxation in a fixed cell, 3 runs (28 atoms, cell with vacuum): from 15 s (35 k-points, 3 steps) to 55 s (28 k-points, 3 steps) on 16 vCPUs, summing to 91 s.", "r²SCAN single point, 6 runs: from 25 s (28 atoms, 88 k-points, cell with vacuum) to 1.8 min (28 atoms, 66 k-points, cell with vacuum) on 16 vCPUs, summing to 6.5 min.", "Together these used 5.0 vCPU-hours.", "These runs were for 3 cuts of its faces together."]}}